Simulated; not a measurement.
{"formula": "Pd2MnAl", "space_group": "Fm-3m", "property": "surface energy and work function", "of": {"face": "(1 0 0)", "termination": "half a plane of MnAl, with 2 Pd at 1.54 Å beneath it as cut"}, "method": {"name": "r²SCAN on a slab", "program": "dft", "known_error": "In our r²SCAN tests on four faces of Fe and Ni, work functions were 0.25 to 1.0 eV too low, and Fe's mean surface energy matched measurement; other magnets' are untested."}, "notes": ["The slab was started in the crystal's magnetic order, and no other was tried at the face.", "The surface stress is rough: in our test on one face of a metal, it went from 0.8 to 1.9 N/m with the mesh and the thickness.", "The moments are sizes, for each element's outermost atoms, however deep those lie. Each is within a sphere whose radius is about 0.4 of its atom's shortest bond, so a change in that bond at the face changes the value by that alone.", "The cut leaves half of one plane on each side, and a face that ends in a whole plane can have very different values.", "The cut breaks 21.1 Mn–Al (3.08 Å), 21.1 Pd–Al (2.66 Å), 21.1 Pd–Mn (2.66 Å) and 10.6 Pd–Pd (3.08 Å) bonds per nm², for the two new faces together.", "The slab is bare and stoichiometric. A learned potential (PET-OMat) chose its cut and starting positions, from which r²SCAN relaxed it. A reconstruction may have been missed, and no other thickness was tried.", "The remaining notes are on the crystal's structure and ground state.", "r²SCAN can give a metal moments that are too large, or that the real one lacks, and can choose the wrong order."], "caution": "The crystal's structure or ground state is in some doubt; see the notes after the results.", "values": {"surface_energy_J_per_m2": 1.85, "work_function_eV": 3.77, "tensile_surface_stress_averaged_over_directions_N_per_m": 1.8, "outer_atoms_move_out_from_slab_middle_A": {"Al": -0.34, "Mn": -0.11}, "moment_within_spheres_of_topmost_atoms_μB": {"Mn": 4.33}, "their_moment_within_spheres_in_the_crystal_μB": {"Mn": 4.07}}, "structure": {"cell": {"a": 6.151}, "sites": [["Pd", "8c", 0.25, 0.25, 0.25], ["Mn", "4a", 0, 0, 0], ["Al", "4b", 0.5, 0.5, 0.5]], "relaxed_in": "r²SCAN", "starting_structure": "a calculated one from the Materials Project", "slab": {"atoms": 32, "thickness_A": 12.3, "surface_cell": {"a": 6.15, "b": 6.15, "gamma": 90.0}}}, "ground_state": {"method": "r²SCAN", "program": "dft", "energy_above_hull_meV_per_atom": 17, "magnetic_order": "ferromagnetic", "kind_of_order_is_decided_in_this_method": false}, "notes_on_the_results": {"notes": ["Another cut of this face gives 1.85 J/m², as the mean of its two sides.", "The remaining notes are on the crystal's structure and ground state.", "The magnetic order is undecided, since the lowest states are too close to rank with confidence."]}, "run_times": {"this_property": ["The learned potential PET-OMat, first guess at the structure, which DFT may not use (4 atoms): 10 s on 4 vCPUs (AMD EPYC).", "The learned potential PET-OMat, screening and relaxations of candidate slabs, 3 runs (at most 96 atoms): from 19 s (1 face) to 61 s (8 faces) on 16 vCPUs (AMD EPYC), summing to 1.8 min.", "r²SCAN relaxation in a fixed cell, 5 runs (spin-polarised, cell with vacuum): from 19 s (12 atoms, 81 k-points, 5 steps) to 77 s (32 atoms, 36 k-points, 4 steps) on 16 vCPUs (AMD EPYC), summing to 3.9 min.", "r²SCAN single point, 7 runs (spin-polarised): from 19 s (12 atoms, 169 k-points, cell with vacuum) to 2.1 min (24 atoms, 104 k-points, cell with vacuum) on 16 vCPUs (AMD EPYC), summing to 6.4 min.", "r²SCAN single point, 3 runs (4 atoms, spin-polarised): from 63 s (3,211 k-points) to 2.1 min (3,510 k-points) on 4 vCPUs (AMD EPYC), summing to 4.9 min.", "Together these used 3.6 vCPU-hours.", "These runs were for 5 cuts of its faces together."]}}